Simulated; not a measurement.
{"property": "adsorption energy", "adsorbate": "ZnMe2", "adsorbate_name": "dimethylzinc", "adsorbate_formula": "C2H6Zn", "surface": "bare W(110)", "series": ["Adsorption of ZnMe2 on the close-packed faces of bare metals, changing the metal", "Adsorption of ZnMe2 on the metals, nitrides and oxides that meet in selective deposition, changing the surface"], "definition": "The energy of the slab with one adsorbate, less those of the relaxed clean slab and the free adsorbate, so that a negative one means binding. It has no zero-point, thermal or spin–orbit term.", "method": "Plane-wave PAW DFT, with a dipole correction and Gaussian smearing of 0.2 eV, extrapolated to none. r²SCAN+rVV10 relaxed the slabs at a cutoff of 570 eV with a Γ-centred 3×3 mesh. rev-vdW-DF2 and vdW-DF2 each relaxed the lowest structure and its references again, with no search of its own (so a looser form may be lower in it) and with the slab scaled to its own lattice, at 510 eV (570 for vdW-DF2). The free adsorbate is in a box, at Γ with 0.01 eV of smearing, relaxed from a conformer that the learned potential OrbMol chose. The DFT code's cutoffs are the middle of a smooth edge, and its single points have its search for lower electronic states. The slab's runs have no spin.", "slab": "The slab was cut from the bulk crystal, with 4 atomic layers. The lowest 2 are held at the bulk's places. Its cell has 64 W, and one adsorbate on one side, which is 0.88 per nm².", "search": "The learned potential PET-MAD with D3 and another learned potential proposed poses from 240 starts and 48 further moves. DFT took a few steps in 10 trials, and went on to relax 3. The search was for the whole molecule, and didn't look for its reactions, whose products may lie much lower. Starts were put in contact, so a barrier may lie between the gas and a structure here.", "known_errors": "Against 16 measured energies of NH₃ and small organic molecules on Cu, Ag, Au and Pt, r²SCAN+rVV10 failed our check. It missed them by 0.22 eV on average (31% of their mean), always binding too strongly, and changes between like cases by 0.22 eV (42%). The other methods' errors in the energies were 11% in rev-vdW-DF2, 34% in vdW-DF2 and 55% in RPBE (4 cases). None of those adsorbates had Zn. Against the RPA on its own structures, on Cu, Ru, Mo and TiN, r²SCAN+rVV10 bound molecules more strongly by 0.42 eV on average (44%, in 38 cases), and atoms and radicals by 0.45 eV (12%, in 17). rev-vdW-DF2 did so by 21% and 13%. In 70 random cases, two searches that were at least as thorough as this one differed by over 0.05 eV in five (by up to 1.2 eV, or about 50%), and in a sixth only one of them found a minimum with the molecule whole. So a lower structure is missed in a few per cent or more. In 25 cases, 1.3 to 2 times the area moved the energy by 0.02 eV on average (1%), and 0.19 at most. On ten metallic faces two more held layers moved CO's and O's energies by 0.06 eV on average (2%), and by 0.13 at most.", "adsorption_energy_eV": {"r²SCAN+rVV10": -1.74, "rev-vdW-DF2": -1.35, "vdW-DF2": -0.62}, "agreement": "The 3 functionals agree on the sign. They span 1.12 eV, or 64% of r²SCAN+rVV10's value.", "lower_product_from_another_start": {"about": "So in r²SCAN+rVV10 the whole adsorbate is at best metastable. The barrier to this wasn't calculated and may be high, and other products may lie lower.", "binding": "It is split into CH3Zn (bonded to the surface's W) and CH3 (bonded to the surface's W). Within the adsorbate 1 Zn–C bond opened.", "energy_from_the_same_zero_eV": {"r²SCAN+rVV10": -2.76, "rev-vdW-DF2": -2.36, "vdW-DF2": -1.44}}, "log10_of_the_desorption_rate_per_s": {"about": "Only an estimate, which takes the binding energy for the barrier. Its prefactor of 1e16 per second is assumed, and could be off by two or three powers of ten. Each 0.1 eV of error in the energy is about another, and r²SCAN+rVV10 mostly binds too strongly, so the true rate is probably higher, and may lie outside the range. A reaction may come first.", "150 °C": {"r²SCAN+rVV10": -5, "range_over_the_functionals": [-5, 9]}, "300 °C": {"r²SCAN+rVV10": 1, "range_over_the_functionals": [1, 11]}}, "in_r²SCAN+rVV10": {"geometry": {"about": "A bond here is a distance within 0.4 Å of the sum of two covalent radii, or 0.3 Å with H.", "binding": "Its Zn is bonded to 4 W of the surface; 2 of its C are each bonded to 1 W of the surface.", "bonds_to_the_surface": {"adsorbate Zn (which had bonds to 2 C) to surface W": {"ang": [2.57, 2.57, 3.06, 3.06], "bond_index_ICOBI": [0.16, 0.16, 0.06, 0.06]}, "adsorbate C (which had bonds to 3 H and 1 Zn) to surface W": {"ang": [2.73, 2.74], "bond_index_ICOBI": [0.25, 0.25]}}, "height_of_its_lowest_Zn_over_the_outermost_W_ang": 2.07, "its_most_changed_bonds_free_and_adsorbed_ang": {"Zn–C": [[1.914, 1.991], [1.914, 1.99]]}, "angles_free_and_adsorbed_deg": {"at its bonded Zn": [[180.0], [135.7]]}, "largest_move_in_the_slab_but_for_H_ang": {"W": 0.11}, "shortest_distance_to_its_periodic_images_ang": 7.04}, "parts_of_the_energy_eV": {"straining_the_slab": 0.18, "straining_the_adsorbate": 0.61, "joining_the_two_in_those_shapes": -2.53}, "rVV10's_term_within_the_whole_eV": -0.46, "bader_charges_e": {"net_on_the_adsorbate's_atoms": -0.32, "at_its_closest_bonds_before_and_after": {"adsorbate Zn (which had bonds to 2 C)": [0.8, 0.46], "adsorbate C (which had bonds to 3 H and 1 Zn)": [-0.37, -0.43], "surface W": [-0.06, 0.12]}}, "dipole_of_the_free_adsorbate_debye": 0.0, "work_function_clean_and_covered_eV": [4.99, 4.52], "d_band_centre_of_the_clean_site_from_the_fermi_level_eV": {"W": 0.0}, "structure": {"about": "In Å, from the slab's nearest atom, with z along the outward normal.", "cell_ang": [[10.951, 0.0, 0.0], [-3.65, 10.325, 0.0], [0.0, 0.0, 28.0]], "adsorbate": ["Zn -0.94 -1.34 1.98", "C -2.01 -2.84 2.73", "H -2.74 -2.31 3.35", "H -1.28 -3.36 3.35", "H -2.56 -3.62 2.20", "C 0.13 0.17 2.72", "H -0.61 0.68 3.35", "H 0.86 -0.35 3.34", "H 0.67 0.96 2.19"], "nearest_atoms_of_the_slab": ["W 0.00 0.00 0.00", "W -1.89 -2.67 0.00", "W 1.80 2.55 -0.12", "W -3.69 -5.22 -0.12", "W 0.89 -2.63 -0.11", "W -2.78 -0.04 -0.11", "W -0.94 2.57 -0.12", "W -4.62 -2.63 -0.12", "W 2.73 -0.04 -0.12", "W -0.94 -5.23 -0.12"]}}, "as_the_other_functionals_relaxed_it": {"rev-vdW-DF2": {"lattice_longer_by_percent": 0.3, "bond_from_its_Zn_to_W_ang": 2.6}, "vdW-DF2": {"lattice_longer_by_percent": 2.7, "binding": "Its Zn is bonded to 4 W of the surface.", "bond_from_its_Zn_to_W_ang": 2.71}}, "orbital_levels_from_the_vacuum_eV": {"about": "An empty level within 1.2 eV of the vacuum is left out.", "r²SCAN+rVV10": {"free_adsorbate": {"highest_filled": -6.28}}}, "runs_below": "They are those on the slab with its adsorbate, and any that ran out of memory. The references' had like inputs, and are left out with their warnings. The first steps were stopped after six on purpose, which the DFT code can call a failure.", "run_times": ["relaxations with a learned potential, and not DFT (73 atoms): 47 s on one shared H100.", "search for poses with the learned potential PET-MAD-S 1.6.0 and D3 (73 atoms): 542 s on 16 vCPUs (Intel Xeon).", "r²SCAN+rVV10 first steps from several poses in the DFT code, 3 runs (73 atoms): 829 to 2,339 s each on 8 vCPUs (AMD EPYC, Intel Xeon).", "r²SCAN+rVV10 relaxation, 2 runs (73 atoms): 1,057 to 1,163 s each on 8 vCPUs (AMD EPYC, Intel Xeon).", "run in the DFT code that needed more memory, 2 runs: 329 to 484 s each on 8 vCPUs (AMD EPYC).", "r²SCAN+rVV10 single point (73 atoms): 587 s on 16 vCPUs (AMD EPYC).", "r²SCAN+rVV10 single point (73 atoms): 480 s on 8 vCPUs (AMD EPYC).", "rev-vdW-DF2 relaxation, 2 runs (73 atoms): 282 to 589 s each on 8 vCPUs (AMD EPYC).", "rev-vdW-DF2 single point, 2 runs (73 atoms): 83 to 131 s each on 8 vCPUs (AMD EPYC).", "vdW-DF2 relaxation, 2 runs (73 atoms): 336 to 352 s each on 8 vCPUs (AMD EPYC).", "vdW-DF2 single point, 2 runs (73 atoms): 58 to 60 s each on 16 vCPUs (AMD EPYC)."]}